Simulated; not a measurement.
{"formula": "Cs3Ag2MnCl8", "space_group": "P-3m1", "property": "Bader charges", "method": {"name": "r²SCAN+U+rVV10 (U = 1.7 eV on Mn), with Bader's analysis of the density", "program": "our DFT code", "known_error": "In our tests on over 100 crystals, our DFT code's and VASP's mean charges of an element differed by 0.01 e in the median, and by about 0.3 e at most, in perchlorates, where our DFT code's match a calculation with all the electrons."}, "notes": ["A Bader charge is not an oxidation state: in a salt it's usually smaller, and in an alloy it also counts how the atoms share the space.", "Our own script averages the atoms' charges, and gives any maximum of the density on a bond between two like atoms of a non-metal or metalloid to those atoms.", "Electrons between the atoms, as in an electride, count as an atom's unless the density has a maximum there.", "The remaining notes are on the crystal's structure and ground state.", "r²SCAN+U+rVV10 can choose the wrong magnetic order, or give one to a crystal that really has none."], "caution": "The crystal's structure or ground state is in some doubt; see the notes after the results.", "structure": {"cell": {"a": 7.089, "c": 9.803}, "sites": [["Cs", "1a", 0, 0, 0], ["Cs", "2d", "1/3", "2/3", 0.3708], ["Ag", "2d", "1/3", "2/3", 0.7977], ["Mn", "1b", 0, 0, 0.5], ["Cl", "2d", "1/3", "2/3", 0.0404], ["Cl", "6i", 0.1588, 0.8412, 0.6519]], "relaxed_in": "r²SCAN+U+rVV10 (U = 1.7 eV on Mn)", "starting_structure": "a calculated one from the Alexandria database"}, "values": {"mean_charges_e": {"Cs": 0.88, "Ag": 0.64, "Mn": 1.53, "Cl": -0.68}, "mean_basin_volumes_Å3": {"Cs": 37.9, "Ag": 23.6, "Mn": 10.2, "Cl": 31.9}}, "ground_state": {"method": "r²SCAN+U+rVV10", "program": "our DFT code", "energy_above_hull_meV_per_atom": 85, "magnetic_order": "ferromagnetic", "kind_of_order_is_decided_in_this_method": false}, "notes_on_the_results": {"notes": ["The remaining notes are on the crystal's structure and ground state.", "The magnetic order is undecided, since the lowest states are too close to rank with confidence.", "The Mn ions lie on a symmetry axis and, by a rough count from the net moment, may have their d level partly filled. Uniform strains that split it led to no clearly lower state, but no run started from a Jahn–Teller distortion that alternates from ion to ion. So r²SCAN+U+rVV10 could have missed a gap that needs such a distortion, or an order of the orbitals or charges.", "The ground state's Fermi level lies about 0.2 eV below a gap of about 3.3 eV, with 1 hole between them for every 14 atoms.", "The crystal comes out as a metal with its U, which suits insulators: a U favours moments, and an order of charges or orbitals that would open a gap can be missed."]}, "run_times": {"this_property": ["Our DFT code, r²SCAN+U+rVV10 single point with Bader charges (14 atoms, 288 k-points, spin-polarised): 63 s on 16 vCPUs (Intel Xeon)."]}}